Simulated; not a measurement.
{"formula": "ScMgMo", "space_group": "P4/nmm", "property": "Bader charges", "method": {"name": "r²SCAN, with Bader's analysis of the density", "program": "our DFT code", "known_error": "In our tests on over 100 crystals, our DFT code's and VASP's mean charges of an element differed by 0.01 e in the median, and by about 0.3 e at most, in perchlorates, where our DFT code's match a calculation with all the electrons."}, "notes": ["A Bader charge is not an oxidation state: in a salt it's usually smaller, and in an alloy it also counts how the atoms share the space.", "Our own script averages the atoms' charges, and gives any maximum of the density on a bond between two like atoms of a non-metal or metalloid to those atoms.", "Electrons between the atoms, as in an electride, count as an atom's unless the density has a maximum there."], "structure": {"origin_choice": 2, "cell": {"a": 3.221, "c": 11.75}, "sites": [["Sc", "2c", 0.25, 0.25, 0.2108], ["Mg", "2c", 0.25, 0.25, 0.5901], ["Mo", "2c", 0.25, 0.25, 0.9414]], "relaxed_in": "r²SCAN", "starting_structure": "a calculated one from the Alexandria database"}, "values": {"mean_charges_e": {"Sc": 1.23, "Mg": -0.16, "Mo": -1.07}, "mean_basin_volumes_Å3": {"Sc": 13.7, "Mg": 23.6, "Mo": 23.6}}, "ground_state": {"method": "r²SCAN", "program": "our DFT code", "energy_above_hull_meV_per_atom": 0, "magnetic_order": "none"}, "run_times": {"this_property": ["Our DFT code, r²SCAN single point with Bader charges (6 atoms, 726 k-points): 23 s on 4 vCPUs (AMD EPYC)."]}}